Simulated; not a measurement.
{"formula": "Sc2S3", "space_group": "Fddd", "property": "orbital make-up of the electronic states", "method": {"name": "r²SCAN, with Löwdin's projections of the states", "program": "our DFT code", "known_error": "In our tests on 61 crystals, our DFT code and VASP agreed within 0.05 eV on a centre and 1 point on a share nine times in ten, but another choice of orbitals often changes a share by 10 to 60% of itself, and typically moves a centre by 0.1 eV, or by 0.3 for an early metal's d and 0.7 for a metal's p."}, "notes": ["Our DFT code projects the states on free atoms' orbitals, made orthogonal by Löwdin's method, and our own script averages over energy, so counts and shares are approximate.", "A shell's centre is the mean energy of the middle 80% of its filled states, over all its element's atoms, and its marks are the means around their 10% and 90% points. Its count includes its share of the bonds, so a formally empty shell has one too.", "Energies are from the valence-band top, and states are counted down to −17 eV. A shell may have gaps between its marks, so its centre is a mean and needn't be a level. Weight in a distant band can pull a mark far out, and the centre too.", "The shares of the highest filled and the lowest empty state are means over any states that are degenerate with them. Those within 0.3 eV can differ, since a flatter band nearby can outweigh that state.", "The rest of the states lies in shells that aren't named, such as most elements' outer s, or in no orbital, as between the atoms. Most metals' empty p shells aren't projected on, so their neighbours' counts and shares take in part of that weight.", "The d shell of Sc is wide enough to take in part of the neighbours' states, so its weight in the filled states can be too high.", "The remaining notes are on the crystal's structure and ground state.", "The gap in r²SCAN is typically 20 to 30% too narrow, by our tests."], "values": {"filled_shells": {"Sc 3d": {"electrons_per_atom": 1.6, "centre_eV": null, "lower_mark_eV": null, "upper_mark_eV": -1.2}, "S 3p": {"electrons_per_atom": 4.8, "centre_eV": -2.2, "lower_mark_eV": -3.7, "upper_mark_eV": -0.8}}, "shares_within_0.3_eV_of_the_valence_band_top_percent": {"S 3p": 94, "Sc 3d": 5, "the rest": 2}, "shares_within_0.3_eV_of_the_conduction_band_bottom_percent": {"Sc 3d": 89, "S 3p": 6, "the rest": 5}, "shares_of_the_highest_filled_state_percent": {"S 3p": 98, "Sc 3d": 1, "the rest": 1}, "shares_of_the_lowest_empty_state_percent": {"Sc 3d": 91, "S 3p": 4, "the rest": 5}}, "structure": {"origin_choice": 2, "cell": {"a": 7.413, "b": 10.42, "c": 22.12}, "sites": [["Sc", "16g", 0.125, 0.125, 0.0414], ["Sc", "16g", 0.125, 0.125, 0.3774], ["S", "16e", 0.3653, 0.125, 0.125], ["S", "32h", 0.1166, 0.3702, 0.2056]], "relaxed_in": "r²SCAN", "starting_structure": "a calculated one from the Materials Project"}, "ground_state": {"method": "r²SCAN", "program": "our DFT code", "energy_above_hull_meV_per_atom": 0, "magnetic_order": "none"}, "notes_on_the_results": {"notes": ["Part of Sc 3d lies far down, among the s bands, which pull its lower mark down to −9.2 eV, and can pull its centre too, which comes out at −2.75 eV, so neither is given as a value."]}, "run_times": {"this_property": ["Our DFT code, r²SCAN single point with density of states (20 atoms, 5×5×5 k-mesh, 10×10×10 k-mesh for the density of states): 65 s on 16 vCPUs (Intel Xeon)."]}}